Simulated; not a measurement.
{"formula": "La(SH)2Br", "space_group": "P2_1/m", "property": "relaxed structure and formation energy", "method": {"name": "r²SCAN", "program": "dft", "known_error": "On compounds other than oxides and halides in our tests, it missed measured formation enthalpies by 0.06 eV per atom and volumes by 1.6% on average. Its competing phases and elements may have used any of our builds. Put on one zero, their energies agreed within 0.13 meV per atom in nine of ten, but about one magnetic run in fifty ended in another state."}, "notes": ["A learned potential took the relaxation's first steps, and DFT finished it. No distortion of lower symmetry was looked for, except any that an order of spins or orbitals brings, so the crystal may be unstable against one.", "The hull is built from a list of measured and predicted phases of these elements, in the same method. Most of those were relaxed by a learned potential and then loosely by DFT, which in a few left the potential's cell as it was.", "The formation energy leaves out zero-point energy, which matters with so much hydrogen.", "A label such as H1 counts that element's sites, in the structure's order.", "Our list of phases has no other structure of this formula, so none was compared.", "The gap in r²SCAN is typically 20 to 30% too narrow, by our tests."], "values": {"formation_energy_eV_per_atom": -1.328, "energy_above_hull_meV_per_atom": 0, "cohesive_energy_eV_per_atom": 3.97, "band_gap_eV": 2.98, "gap_is_direct": true, "least_direct_gap_eV": 2.98, "density_g_per_cm3": 3.81, "volume_Å3_per_atom": 20.68, "magnetic_order": "none", "dimensions_of_bonding": 3, "is_polar": false, "nearest_neighbours_Å": {"H–S": 1.34, "La–S": 3.02, "H–Br": 3.07}, "neighbours": {"La": "6 S at 3.02 to 3.08 Å and 3 Br (2 at 3.17 and 1 at 3.20 Å)", "H1": "1 S at 1.34 Å", "H2": "1 S at 1.34 Å, facing 1 Br at 3.51 Å (S–H···Br 168°, beyond van der Waals contact)", "S1": "1 H at 1.34 Å and 3 La (2 at 3.03 and 1 at 3.05 Å)", "S2": "1 H at 1.34 Å and 3 La (2 at 3.02 and 1 at 3.08 Å)", "Br": "2 H at 3.07 Å (bonded to other atoms) and 3 La (2 at 3.17 and 1 at 3.20 Å)"}, "lowest_mixture_of_other_formulas": [{"formula": "La(SH)3", "space_group": "P6_3/m", "share_of_atoms": 0.778, "formation_energy_eV_per_atom": -1.029, "structure_is_by_analogy": true}, {"formula": "LaBr3", "space_group": "P6_3/m", "share_of_atoms": 0.222, "formation_energy_eV_per_atom": -2.303, "structure_is_from": "the Materials Project"}], "energy_above_that_mixture_meV_per_atom": -16}, "structure": {"cell": {"a": 7.821, "b": 4.517, "c": 7.996, "beta": 118.52}, "sites": [["La", "2e", 0.1668, 0.25, 0.3322], ["H", "2e", 0.2611, 0.25, 0.8428], ["H", "2e", 0.6192, 0.25, 0.259], ["S", "2e", 0.0959, 0.25, 0.6761], ["S", "2e", 0.5934, 0.25, 0.4131], ["Br", "2e", 0.7873, 0.25, 0.9225]], "relaxed_in": "r²SCAN", "before_relaxation": {"source": "a calculated one, made by putting other elements into a structure from the Materials Project or the Crystallography Open Database and relaxing it with the learned potential PET-OMat", "space_group": "P2_1/m", "cell": {"a": 7.877, "b": 4.523, "c": 8.007, "beta": 118.36}, "sites": [["La", "2e", 0.1677, 0.25, 0.3326], ["H", "2e", 0.2553, 0.25, 0.842], ["H", "2e", 0.6191, 0.25, 0.2597], ["S", "2e", 0.0921, 0.25, 0.6739], ["S", "2e", 0.5934, 0.25, 0.4146], ["Br", "2e", 0.7905, 0.25, 0.9231]]}}, "notes_on_the_results": {"notes": ["Through its 6 S and 3 Br, La shares faces with 2 La, and edges with 6 La.", "The formation energy is relative to double hcp La, H₂ molecules, orthorhombic S₈ and solid Br₂.", "No moments survive from a start with parallel spins.", "The band gap is direct, at Γ."]}, "run_times": {"relaxation_and_ground_state": ["The learned potential PET-MAD, first guess at the structure, which DFT may not use (12 atoms): 9 s on 4 vCPUs (AMD EPYC).", "r²SCAN single point, 2 runs (12 atoms): 14 s (150 k-points) and 17 s (45 k-points, spin-polarised) on 4 vCPUs.", "r²SCAN relaxation (12 atoms, 45 k-points, 5 steps): 8 s on 16 vCPUs (AMD EPYC).", "r²SCAN single point with band energies (12 atoms, 45 k-points, bands at 100 k-points): 6 s on 16 vCPUs (AMD EPYC).", "r²SCAN single point with band energies (12 atoms, 45 k-points, bands at 5 k-points): 9 s on 4 vCPUs (AMD EPYC).", "Together these used 7.0 vCPU-minutes."]}}